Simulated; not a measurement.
{"material": "ZrSi₂ on CdS(000-1)", "family": "semiconductors under one contact", "design": {"semiconductor": "CdS", "face": "(000-1)", "contact": "ZrSi2"}, "name": "ZrSi₂ on CdS(000-1)", "semiconductor": "CdS", "semiconductor_face": "(000-1)", "contact": "ZrSi2", "contact_structure": "C49", "contact_space_group": "Cmcm", "spin": "none, so any magnetic order is left out", "terminating_element": null, "segregated_element": null, "method": "Periodic cells of alternating semiconductor and contact, each with two interfaces and its own orientation of the contact, which takes the strain. The learned potential PET-MAD chose each cell's endings and arrangement. Our DFT code then relaxed all but the semiconductor's middle in r²SCAN (PAW, 480 eV). A barrier joins r²SCAN's Fermi level to the bulk's HSE06 band edges through the electrostatic potential in that middle, with spin–orbit coupling in the valence edge. It is the named face's, and the interface energy is the mean of that face's and the opposite one's. The interface energy is against the bulk semiconductor and the strained contact, whose strain energy is the learned potential's, at the chemical potentials given, which are in the middle of any range that is left free, and against the pure element for any added atoms. That with no reservoir has each cell at the potentials that favour it least, of those that the two crystals allow. A relaxation has settled once its forces are under 0.12 eV/Å and the next step promises under 0.03 eV, or once they are under 0.35 eV/Å and two steps have gained under 0.03 eV.", "check_against_measurements": {"summary": "The calculated electron barriers were compared with 84 published values, for cleanly laid metals and a few silicides on 16 semiconductors, and their difference between two semiconductors under one contact was 0.42 eV off (root mean square), or 0.38 eV without two partly finished cases. Diamond, SiC, GaN and ZnO were then set aside, as their barriers had been 0.6 to 1.2 eV off in separate checks of changing the contact, and on the other eleven it was 0.30 eV off, against 0.58 eV for predicting none, with barriers that were 0.16 eV too low on average, and nearly 0.4 eV on ZnS, ZnTe and CdTe. The difference between two contacts on one III–V crystal was worse than predicting none, and so was that between two nitrides or other such compounds on Si or Ge. On Ge, counting a later comparison, six of the seven contacts that were calculated under 0.35 eV measure 0.49 to 0.60. The ordered alloys, InAs, GaSb, AlSb, AlP, BP, BAs, BeTe, CdSe, the polar faces of CdS, compound contacts on any of these but Si and Ge, hole barriers, interface energies and the effect of changing the face are unchecked.", "properties": {"electron barrier": {"bar": "missed, with an error in a change of 0.42 eV, against a bar of 0.40 and 1.50 for predicting no change, once two partly finished cases are counted", "least_change_taken_as_resolved": "0.45 eV"}}, "failed": {"a barrier's change between two contacts on one III–V crystal": "an error in a change of 0.22 eV, against a bar of 0.40 and 0.17 for predicting no change", "a barrier's change between two nitrides or other such compounds on Si or Ge": "an error in a change of 0.36 eV, against a bar of 0.40 and 0.26 for predicting no change"}}, "notes": ["on this polar face the barrier is rough, as the potential's slope in the semiconductor's middle is followed in a straight line to the face", "every interface is clean and at 0 K; the search lets the outer 3 to 4 Å of each crystal mix, which for a reactive metal can take up most or all of the contact, as that may be only 11 Å thick", "the search is short and can miss the lowest arrangement, and the barriers have no image lowering or band bending", "the k-mesh is shifted to leave out the zone's centre, so states at a band's very edge aren't sampled; a negative barrier means that the Fermi level lies in the band, and its size is rough", "VASP supplied the band edges' small steps from the k-mesh to the true extrema, and the spin–orbit shift", "the search could add or remove outer atoms, so the element that meets the contact needn't be the one that usually ends this face"], "caution": "Some of these results are doubtful; see the notes after them.", "electron_barrier_eV": 0.13, "hole_barrier_eV": 2.03, "hse06_band_gap_eV": 2.16, "interface_energy_J_per_m2": -1.18, "interface_energy_with_no_reservoir_J_per_m2": 0.05, "values_are": "means over the cells", "cells_without_a_result": 0, "barrier_standard_error_eV": 0.15, "barrier_standard_error_is": "from these cells' scatter", "chemical_potentials_against_the_elements_eV": {"Cd": -0.81, "S": -0.81, "Zr": -0.99, "Si": -0.5}, "cells": [{"contact_face": "(010)", "contact_strains_percent": [-1.0, -1.5], "area_angstrom2": 105.4, "formula": "Cd49S59Si48Zr32", "electron_barrier_eV": 0.43, "hole_barrier_eV": 1.74, "interface_energy_J_per_m2": -1.03, "rough_electron_barrier_at_the_opposite_face_eV": -0.38, "k_mesh": [4, 2, 1], "largest_force_eV_per_angstrom": 0.06, "relaxation_settled": true, "thickest_mixed_layer_angstrom": 0.0, "contact_atoms": 80, "contact_atoms_over_3.6_angstrom_from_the_semiconductors": 52, "structure_from_the_learned_potential": {"lattice_angstrom": [[6.256, 3.612, 0.0], [-10.426, 10.835, 0.0], [0.229, 2.189, 38.803]], "species": ["Si", "Si", "Si", "Si", "Si", "Si", "Si", "Si", "Si", "Si", "Si", "Si", "Si", "Si", "Si", "Si", "Zr", "Zr", "Zr", "Zr", "Zr", "Zr", "Zr", "Zr", "S", "S", "S", "S", "S", "S", "S", "S", "Cd", "Cd", "Cd", "Cd", "Cd", "Cd", "Cd", "S", "S", "S", "S", "S", "S", "S", "Cd", "Cd", "Cd", "Cd", "Cd", "Cd", "Cd", "S", "S", "S", "S", "S", "S", "S", "Cd", "Cd", "Cd", "Cd", "Cd", "Cd", "Cd", "S", "S", "S", "S", "S", "S", "S", "Cd", "Cd", "Cd", "Cd", "Cd", "Cd", "Cd", "S", "S", "S", "S", "S", "S", "S", "Cd", "Cd", "Cd", "Cd", "Cd", "Cd", "Cd", "S", "S", "S", "S", "S", "S", "S", "Cd", "Cd", "Cd", "Cd", "Cd", "Cd", "Cd", "S", "S", "S", "S", "S", "S", "S", "Cd", "Cd", "Cd", "Cd", "Cd", "Cd", "Cd", "S", "S", "S", "S", "S", "S", "S", "S", "S", "Zr", "Zr", "Zr", "Zr", "Zr", "Zr", "Zr", "Zr", "Si", "Si", "Si", "Si", "Si", "Si", "Si", "Si", "Si", "Si", "Si", "Si", "Si", "Si", "Si", "Si", "Zr", "Zr", "Zr", "Zr", "Zr", "Zr", "Zr", "Zr", "Si", "Si", "Si", "Si", "Si", "Si", "Si", "Si", "Si", "Si", "Si", "Si", "Si", "Si", "Si", "Si", "Zr", "Zr", "Zr", "Zr", "Zr", "Zr", "Zr", "Zr"], "cartesian_positions_angstrom": [[-1.735, 10.906, -14.537], [0.085, 7.752, -14.528], [-5.517, 6.618, -14.528], [-4.863, 9.102, -14.529], [-2.39, 8.424, -14.525], [-3.038, 5.94, -14.521], [-9.814, 10.449, -14.516], [-7.341, 9.776, -14.52], [-4.213, 11.581, -14.517], [-6.69, 12.264, -14.512], [1.908, 4.593, -14.506], [-1.214, 2.777, -14.506], [2.56, 7.07, -14.508], [-0.567, 5.265, -14.506], [4.386, 3.907, -14.5], [1.258, 2.102, -14.5], [-3.281, 10.005, -12.407], [-1.472, 6.865, -12.397], [-6.431, 8.188, -12.401], [-4.616, 5.046, -12.393], [-5.108, 13.152, -12.386], [-8.25, 11.343, -12.385], [0.348, 3.692, -12.379], [3.476, 5.49, -12.378], [-3.956, 7.513, -11.412], [-5.788, 10.684, -11.403], [-0.824, 9.358, -11.384], [-2.123, 4.333, -11.389], [2.796, 3.036, -11.379], [-2.61, 12.437, -11.367], [-0.276, 1.142, -11.364], [0.964, 6.228, -11.361], [0.065, 7.161, -8.906], [-0.037, 0.101, -8.879], [2.155, 3.54, -8.847], [-2.076, 10.883, -8.952], [-2.094, 3.702, -8.828], [-6.177, 10.826, -8.812], [-4.11, 7.283, -8.807], [-6.242, 8.417, -8.09], [-1.996, 8.458, -8.088], [-4.194, 4.869, -8.082], [-8.3, 11.976, -8.078], [-4.142, 12.123, -8.078], [4.135, 4.901, -8.072], [0.068, 4.758, -8.071], [-8.341, 12.039, -5.5], [-6.256, 8.427, -5.5], [-4.17, 12.039, -5.5], [-4.17, 4.816, -5.5], [-2.085, 8.427, -5.5], [4.17, 4.816, -5.5], [0.0, 4.816, -5.5], [-6.256, 10.835, -4.666], [-4.17, 7.223, -4.666], [-2.085, 10.835, -4.666], [-2.085, 3.612, -4.666], [0.0, 7.223, -4.666], [0.0, 0.0, -4.666], [2.085, 3.612, -4.666], [-6.256, 10.835, -2.112], [-4.17, 7.223, -2.112], [-2.085, 10.835, -2.112], [-2.085, 3.612, -2.112], [0.0, 7.223, -2.112], [0.0, 0.0, -2.112], [2.085, 3.612, -2.112], [-8.341, 12.039, -1.277], [-6.256, 8.427, -1.277], [-4.17, 12.039, -1.277], [-4.17, 4.816, -1.277], [-2.085, 8.427, -1.277], [4.17, 4.816, -1.277], [0.0, 4.816, -1.277], [-8.341, 12.039, 1.277], [-6.256, 8.427, 1.277], [-4.17, 12.039, 1.277], [-4.17, 4.816, 1.277], [-2.085, 8.427, 1.277], [4.17, 4.816, 1.277], [0.0, 4.816, 1.277], [-6.256, 10.835, 2.112], [-4.17, 7.223, 2.112], [-2.085, 10.835, 2.112], [-2.085, 3.612, 2.112], [0.0, 7.223, 2.112], [0.0, 0.0, 2.112], [2.085, 3.612, 2.112], [-6.256, 10.835, 4.666], [-4.17, 7.223, 4.666], [-2.085, 10.835, 4.666], [-2.085, 3.612, 4.666], [0.0, 7.223, 4.666], [0.0, 0.0, 4.666], [2.085, 3.612, 4.666], [-8.341, 12.039, 5.5], [-6.256, 8.427, 5.5], [-4.17, 12.039, 5.5], [-4.17, 4.816, 5.5], [-2.085, 8.427, 5.5], [4.17, 4.816, 5.5], [0.0, 4.816, 5.5], [-2.018, 8.464, 7.986], [-4.232, 12.018, 8.023], [-0.07, 4.76, 8.039], [-6.252, 8.433, 8.054], [-4.114, 4.766, 8.059], [4.16, 4.787, 8.067], [-8.312, 12.028, 8.076], [-4.12, 7.219, 8.678], [0.027, 7.186, 8.838], [-2.111, 10.866, 8.852], [-4.153, 14.428, 8.941], [2.04, 3.607, 8.972], [-6.265, 10.804, 9.001], [-2.09, 3.56, 9.06], [-3.814, 7.496, 11.215], [-2.284, 9.997, 11.223], [-0.802, 7.425, 11.22], [-4.951, 13.804, 11.266], [2.851, 3.606, 11.394], [-5.191, 10.907, 11.419], [-1.566, 4.624, 11.404], [-5.958, 6.236, 11.794], [1.505, 4.271, 13.607], [-1.635, 2.501, 13.609], [-7.154, 11.947, 13.661], [-3.942, 13.814, 13.677], [-5.309, 8.888, 13.693], [-3.416, 5.608, 13.729], [-2.234, 10.672, 13.762], [-0.319, 7.364, 13.795], [-5.945, 6.316, 14.528], [3.968, 3.615, 14.597], [-0.992, 4.937, 14.626], [0.836, 1.82, 14.646], [-4.669, 11.307, 14.638], [-2.832, 8.123, 14.638], [2.172, 6.768, 14.651], [-7.754, 9.512, 14.664], [-6.85, 7.899, 16.769], [1.229, 8.354, 16.767], [-4.388, 7.219, 16.767], [-1.246, 9.032, 16.766], [3.061, 5.188, 16.774], [-0.73, 0.908, 16.78], [2.406, 2.715, 16.781], [-5.553, 12.882, 16.782], [-0.068, 3.386, 16.784], [-8.68, 11.072, 16.792], [0.584, 5.859, 16.785], [-1.899, 6.541, 16.784], [-3.73, 9.712, 16.785], [-3.078, 12.199, 16.796], [-2.546, 4.06, 16.796], [-6.204, 10.392, 16.805], [-5.287, 8.8, 18.939], [-7.113, 11.972, 18.946], [1.491, 4.29, 18.942], [-0.334, 7.449, 18.932], [-2.157, 10.607, 18.935], [-3.988, 13.776, 18.944], [-1.638, 2.484, 18.943], [-3.464, 5.642, 18.936], [-4.636, 11.288, 19.758], [3.963, 3.618, 19.771], [2.141, 6.773, 19.764], [-5.938, 6.318, 19.762], [-7.765, 9.484, 19.756], [0.836, 1.812, 19.769], [-0.987, 4.968, 19.764], [-2.81, 8.124, 19.758], [-6.201, 10.389, 21.302], [2.398, 2.718, 21.315], [0.576, 5.873, 21.308], [-1.248, 9.029, 21.305], [-3.074, 12.195, 21.302], [-0.73, 0.912, 21.315], [-2.552, 4.067, 21.309], [-4.373, 7.224, 21.306], [-5.55, 12.873, 22.13], [3.051, 5.199, 22.143], [1.229, 8.354, 22.135], [-6.851, 7.904, 22.121], [-8.678, 11.067, 22.128], [-0.077, 3.393, 22.141], [-1.899, 6.548, 22.136], [-3.723, 9.709, 22.124]]}, "structure_relaxed_in_r2scan": {"lattice_angstrom": [[6.256, 3.612, 0.0], [-10.426, 10.835, 0.0], [0.227, 2.196, 38.843]], "species": ["Si", "Si", "Si", "Si", "Si", "Si", "Si", "Si", "Si", "Si", "Si", "Si", "Si", "Si", "Si", "Si", "Zr", "Zr", "Zr", "Zr", "Zr", "Zr", "Zr", "Zr", "S", "S", "S", "S", "S", "S", "S", "S", "Cd", "Cd", "Cd", "Cd", "Cd", "Cd", "Cd", "S", "S", "S", "S", "S", "S", "S", "Cd", "Cd", "Cd", "Cd", "Cd", "Cd", "Cd", "S", "S", "S", "S", "S", "S", "S", "Cd", "Cd", "Cd", "Cd", "Cd", "Cd", "Cd", "S", "S", "S", "S", "S", "S", "S", "Cd", "Cd", "Cd", "Cd", "Cd", "Cd", "Cd", "S", "S", "S", "S", "S", "S", "S", "Cd", "Cd", "Cd", "Cd", "Cd", "Cd", "Cd", "S", "S", "S", "S", "S", "S", "S", "Cd", "Cd", "Cd", "Cd", "Cd", "Cd", "Cd", "S", "S", "S", "S", "S", "S", "S", "Cd", "Cd", "Cd", "Cd", "Cd", "Cd", "Cd", "S", "S", "S", "S", "S", "S", "S", "S", "S", "Zr", "Zr", "Zr", "Zr", "Zr", "Zr", "Zr", "Zr", "Si", "Si", "Si", "Si", "Si", "Si", "Si", "Si", "Si", "Si", "Si", "Si", "Si", "Si", "Si", "Si", "Zr", "Zr", "Zr", "Zr", "Zr", "Zr", "Zr", "Zr", "Si", "Si", "Si", "Si", "Si", "Si", "Si", "Si", "Si", "Si", "Si", "Si", "Si", "Si", "Si", "Si", "Zr", "Zr", "Zr", "Zr", "Zr", "Zr", "Zr", "Zr"], "cartesian_positions_angstrom": [[-1.737, 10.902, -14.535], [0.081, 7.752, -14.525], [-5.515, 6.617, -14.524], [-4.868, 9.098, -14.524], [-2.393, 8.421, -14.522], [-3.042, 5.935, -14.518], [-9.816, 10.445, -14.517], [-7.341, 9.781, -14.516], [-4.217, 11.581, -14.515], [-6.696, 12.264, -14.511], [1.903, 4.594, -14.508], [-1.216, 2.772, -14.507], [2.562, 7.065, -14.505], [-0.569, 5.262, -14.505], [4.385, 3.905, -14.499], [1.257, 2.104, -14.499], [-3.28, 10.008, -12.406], [-1.473, 6.863, -12.401], [-6.441, 8.182, -12.414], [-4.628, 5.043, -12.407], [-5.112, 13.155, -12.397], [-8.258, 11.34, -12.4], [0.342, 3.688, -12.392], [3.467, 5.488, -12.393], [-3.955, 7.513, -11.393], [-5.789, 10.688, -11.385], [-0.829, 9.357, -11.362], [-2.122, 4.328, -11.37], [2.79, 3.044, -11.358], [-2.614, 12.437, -11.35], [-0.275, 1.134, -11.343], [0.957, 6.232, -11.34], [0.049, 7.184, -8.962], [-0.018, 0.08, -8.91], [2.155, 3.558, -8.869], [-2.07, 10.868, -9.043], [-2.081, 3.7, -8.847], [-6.17, 10.828, -8.828], [-4.111, 7.284, -8.822], [-6.251, 8.412, -8.067], [-2.002, 8.458, -8.056], [-4.192, 4.864, -8.06], [-8.295, 11.986, -8.053], [-4.131, 12.112, -8.051], [4.153, 4.897, -8.048], [0.071, 4.777, -8.046], [-8.341, 12.039, -5.5], [-6.256, 8.427, -5.5], [-4.17, 12.039, -5.5], [-4.17, 4.816, -5.5], [-2.085, 8.427, -5.5], [4.17, 4.816, -5.5], [0.0, 4.816, -5.5], [-6.256, 10.835, -4.666], [-4.17, 7.223, -4.666], [-2.085, 10.835, -4.666], [-2.085, 3.612, -4.666], [0.0, 7.223, -4.666], [0.0, 0.0, -4.666], [2.085, 3.612, -4.666], [-6.256, 10.835, -2.112], [-4.17, 7.223, -2.112], [-2.085, 10.835, -2.112], [-2.085, 3.612, -2.112], [0.0, 7.223, -2.112], [0.0, 0.0, -2.112], [2.085, 3.612, -2.112], [-8.341, 12.039, -1.277], [-6.256, 8.427, -1.277], [-4.17, 12.039, -1.277], [-4.17, 4.816, -1.277], [-2.085, 8.427, -1.277], [4.17, 4.816, -1.277], [0.0, 4.816, -1.277], [-8.341, 12.039, 1.277], [-6.256, 8.427, 1.277], [-4.17, 12.039, 1.277], [-4.17, 4.816, 1.277], [-2.085, 8.427, 1.277], [4.17, 4.816, 1.277], [0.0, 4.816, 1.277], [-6.256, 10.835, 2.112], [-4.17, 7.223, 2.112], [-2.085, 10.835, 2.112], [-2.085, 3.612, 2.112], [0.0, 7.223, 2.112], [0.0, 0.0, 2.112], [2.085, 3.612, 2.112], [-6.256, 10.835, 4.666], [-4.17, 7.223, 4.666], [-2.085, 10.835, 4.666], [-2.085, 3.612, 4.666], [0.0, 7.223, 4.666], [0.0, 0.0, 4.666], [2.085, 3.612, 4.666], [-8.341, 12.039, 5.5], [-6.256, 8.427, 5.5], [-4.17, 12.039, 5.5], [-4.17, 4.816, 5.5], [-2.085, 8.427, 5.5], [4.17, 4.816, 5.5], [0.0, 4.816, 5.5], [-2.028, 8.452, 7.995], [-4.237, 11.998, 8.037], [-0.076, 4.763, 8.057], [-6.247, 8.406, 8.063], [-4.103, 4.773, 8.068], [4.154, 4.762, 8.075], [-8.318, 12.022, 8.091], [-4.116, 7.214, 8.686], [0.033, 7.195, 8.79], [-2.112, 10.849, 8.833], [-4.156, 14.408, 8.913], [2.03, 3.6, 8.967], [-6.278, 10.776, 8.958], [-2.092, 3.533, 9.016], [-3.8, 7.5, 11.26], [-2.264, 9.996, 11.251], [-0.733, 7.364, 11.245], [-4.924, 13.75, 11.283], [2.882, 3.625, 11.409], [-5.167, 10.89, 11.386], [-1.537, 4.626, 11.375], [-5.963, 6.214, 11.805], [1.496, 4.276, 13.61], [-1.641, 2.524, 13.608], [-7.157, 11.956, 13.673], [-3.948, 13.834, 13.703], [-5.328, 8.904, 13.695], [-3.42, 5.617, 13.739], [-2.234, 10.686, 13.782], [-0.323, 7.377, 13.83], [-5.95, 6.326, 14.548], [3.962, 3.619, 14.623], [-1.006, 4.952, 14.66], [0.835, 1.827, 14.659], [-4.679, 11.316, 14.655], [-2.835, 8.13, 14.64], [2.164, 6.781, 14.661], [-7.759, 9.515, 14.678], [-6.856, 7.903, 16.781], [1.221, 8.365, 16.777], [-4.391, 7.232, 16.769], [-1.252, 9.042, 16.772], [3.054, 5.195, 16.78], [-0.735, 0.918, 16.792], [2.4, 2.722, 16.793], [-5.559, 12.887, 16.787], [-0.078, 3.398, 16.791], [-8.688, 11.08, 16.803], [0.583, 5.872, 16.798], [-1.911, 6.559, 16.793], [-3.734, 9.714, 16.788], [-3.082, 12.206, 16.805], [-2.56, 4.069, 16.806], [-6.207, 10.398, 16.811], [-5.294, 8.81, 18.945], [-7.12, 11.98, 18.956], [1.486, 4.298, 18.953], [-0.339, 7.459, 18.94], [-2.163, 10.616, 18.943], [-3.994, 13.785, 18.956], [-1.644, 2.491, 18.954], [-3.472, 5.65, 18.943], [-4.641, 11.295, 19.785], [3.958, 3.626, 19.8], [2.134, 6.783, 19.794], [-5.944, 6.328, 19.79], [-7.768, 9.489, 19.786], [0.831, 1.818, 19.8], [-0.993, 4.976, 19.792], [-2.815, 8.131, 19.787], [-6.204, 10.392, 21.315], [2.394, 2.722, 21.329], [0.571, 5.877, 21.32], [-1.252, 9.034, 21.315], [-3.078, 12.198, 21.313], [-0.734, 0.916, 21.327], [-2.556, 4.072, 21.319], [-4.378, 7.229, 21.316], [-5.553, 12.877, 22.165], [3.046, 5.203, 22.175], [1.223, 8.358, 22.169], [-6.857, 7.908, 22.158], [-8.682, 11.07, 22.162], [-0.082, 3.396, 22.176], [-1.904, 6.554, 22.171], [-3.728, 9.714, 22.159]]}}, {"contact_face": "(010)", "contact_strains_percent": [-1.5, -5.7], "area_angstrom2": 75.3, "formula": "Cd35S42Si36Zr24", "electron_barrier_eV": -0.02, "hole_barrier_eV": 2.19, "interface_energy_J_per_m2": -1.24, "rough_electron_barrier_at_the_opposite_face_eV": -0.22, "k_mesh": [4, 4, 1], "largest_force_eV_per_angstrom": 0.059, "relaxation_settled": true, "thickest_mixed_layer_angstrom": 0.0, "contact_atoms": 60, "contact_atoms_over_3.6_angstrom_from_the_semiconductors": 45, "structure_from_the_learned_potential": {"lattice_angstrom": [[6.256, 3.612, 0.0], [-8.341, 7.223, 0.0], [-2.703, 0.357, 38.963]], "species": ["Si", "Si", "Si", "Si", "Si", "Si", "Si", "Si", "Si", "Si", "Si", "Si", "Zr", "Zr", "Zr", "Zr", "Zr", "Zr", "S", "S", "S", "S", "S", "S", "Cd", "Cd", "Cd", "Cd", "Cd", "S", "S", "S", "S", "S", "Cd", "Cd", "Cd", "Cd", "Cd", "S", "S", "S", "S", "S", "Cd", "Cd", "Cd", "Cd", "Cd", "S", "S", "S", "S", "S", "Cd", "Cd", "Cd", "Cd", "Cd", "S", "S", "S", "S", "S", "Cd", "Cd", "Cd", "Cd", "Cd", "S", "S", "S", "S", "S", "Cd", "Cd", "Cd", "Cd", "Cd", "S", "S", "S", "S", "S", "Cd", "Cd", "Cd", "Cd", "Cd", "S", "S", "S", "S", "S", "S", "Zr", "Zr", "Zr", "Zr", "Zr", "Zr", "Si", "Si", "Si", "Si", "Si", "Si", "Si", "Si", "Si", "Si", "Si", "Si", "Zr", "Zr", "Zr", "Zr", "Zr", "Zr", "Si", "Si", "Si", "Si", "Si", "Si", "Si", "Si", "Si", "Si", "Si", "Si", "Zr", "Zr", "Zr", "Zr", "Zr", "Zr"], "cartesian_positions_angstrom": [[4.977, 2.895, -14.593], [1.848, 1.088, -14.591], [-1.627, 7.107, -14.583], [3.238, 5.905, -14.583], [-4.756, 5.302, -14.582], [0.11, 4.098, -14.582], [-4.06, 7.713, -14.572], [2.544, 3.496, -14.572], [-0.931, 9.516, -14.564], [-0.584, 1.693, -14.563], [-2.324, 4.705, -14.557], [0.807, 6.504, -14.557], [0.998, 2.594, -12.429], [-5.612, 6.821, -12.429], [-2.504, 8.612, -12.426], [4.103, 4.39, -12.427], [-0.753, 5.6, -12.416], [-3.884, 3.801, -12.417], [0.28, 0.18, -11.412], [3.425, 2.0, -11.383], [-1.468, 3.206, -11.393], [-0.059, 7.99, -11.392], [-3.207, 6.237, -11.372], [1.695, 4.971, -11.371], [2.088, 3.663, -8.931], [-4.125, 7.202, -8.92], [0.006, 7.282, -8.828], [-2.031, 3.591, -8.823], [0.06, 0.037, -8.798], [-2.096, 8.457, -8.08], [4.188, 4.793, -8.081], [-6.185, 8.469, -8.085], [0.01, 4.869, -8.076], [-4.121, 4.797, -8.075], [-6.256, 8.427, -5.5], [-4.17, 4.816, -5.5], [-2.085, 8.427, -5.5], [4.17, 4.816, -5.5], [0.0, 4.816, -5.5], [-4.17, 7.223, -4.666], [-2.085, 3.612, -4.666], [0.0, 7.223, -4.666], [0.0, 0.0, -4.666], [2.085, 3.612, -4.666], [-4.17, 7.223, -2.112], [-2.085, 3.612, -2.112], [0.0, 7.223, -2.112], [0.0, 0.0, -2.112], [2.085, 3.612, -2.112], [-6.256, 8.427, -1.277], [-4.17, 4.816, -1.277], [-2.085, 8.427, -1.277], [4.17, 4.816, -1.277], [0.0, 4.816, -1.277], [-6.256, 8.427, 1.277], [-4.17, 4.816, 1.277], [-2.085, 8.427, 1.277], [4.17, 4.816, 1.277], [0.0, 4.816, 1.277], [-4.17, 7.223, 2.112], [-2.085, 3.612, 2.112], [0.0, 7.223, 2.112], [0.0, 0.0, 2.112], [2.085, 3.612, 2.112], [-4.17, 7.223, 4.666], [-2.085, 3.612, 4.666], [0.0, 7.223, 4.666], [0.0, 0.0, 4.666], [2.085, 3.612, 4.666], [-6.256, 8.427, 5.5], [-4.17, 4.816, 5.5], [-2.085, 8.427, 5.5], [4.17, 4.816, 5.5], [0.0, 4.816, 5.5], [-6.268, 8.404, 8.018], [-0.021, 4.742, 8.029], [-4.234, 4.808, 8.029], [4.222, 4.84, 8.045], [-2.024, 8.436, 8.045], [-4.133, 7.247, 8.848], [2.138, 3.609, 8.851], [-2.09, 10.817, 8.953], [-2.154, 3.623, 8.951], [-0.014, 7.132, 8.954], [1.36, 3.164, 11.184], [-4.88, 6.752, 11.181], [-1.271, 3.745, 11.333], [0.582, 7.789, 11.344], [-7.577, 7.617, 11.4], [0.529, 6.263, 13.512], [-2.596, 4.452, 13.514], [-1.26, 9.255, 13.554], [-0.901, 1.408, 13.556], [2.32, 3.273, 13.578], [-4.29, 7.5, 13.578], [-0.162, 3.838, 14.529], [-5.042, 5.066, 14.528], [-6.776, 8.06, 14.548], [2.97, 5.667, 14.575], [-1.891, 6.866, 14.574], [-3.624, 9.882, 14.595], [1.401, 4.757, 16.704], [-3.462, 5.956, 16.703], [-1.721, 2.95, 16.709], [-0.332, 7.768, 16.708], [-5.202, 8.967, 16.718], [-2.069, 10.776, 16.727], [2.097, 7.17, 16.724], [-1.024, 5.354, 16.724], [-5.893, 6.562, 16.727], [0.71, 2.349, 16.728], [3.834, 4.158, 16.747], [-2.765, 8.364, 16.746], [-2.592, 4.456, 18.892], [-4.329, 7.461, 18.898], [2.271, 3.252, 18.9], [0.536, 6.261, 18.892], [-1.198, 9.269, 18.901], [-0.854, 1.449, 18.902], [-1.897, 6.862, 19.797], [-3.635, 9.873, 19.794], [2.966, 5.663, 19.796], [-5.024, 5.055, 19.799], [-6.762, 8.067, 19.799], [-0.162, 3.858, 19.798], [-3.462, 5.962, 21.312], [-5.198, 8.972, 21.312], [1.402, 4.763, 21.312], [-0.334, 7.768, 21.312], [-2.072, 10.777, 21.312], [-1.727, 2.956, 21.312], [-2.766, 8.369, 22.216], [3.836, 4.157, 22.212], [2.098, 7.168, 22.218], [-5.894, 6.563, 22.215], [0.708, 2.352, 22.209], [-1.03, 5.362, 22.217]]}, "structure_relaxed_in_r2scan": {"lattice_angstrom": [[6.256, 3.612, 0.0], [-8.341, 7.223, 0.0], [-2.698, 0.362, 39.015]], "species": ["Si", "Si", "Si", "Si", "Si", "Si", "Si", "Si", "Si", "Si", "Si", "Si", "Zr", "Zr", "Zr", "Zr", "Zr", "Zr", "S", "S", "S", "S", "S", "S", "Cd", "Cd", "Cd", "Cd", "Cd", "S", "S", "S", "S", "S", "Cd", "Cd", "Cd", "Cd", "Cd", "S", "S", "S", "S", "S", "Cd", "Cd", "Cd", "Cd", "Cd", "S", "S", "S", "S", "S", "Cd", "Cd", "Cd", "Cd", "Cd", "S", "S", "S", "S", "S", "Cd", "Cd", "Cd", "Cd", "Cd", "S", "S", "S", "S", "S", "Cd", "Cd", "Cd", "Cd", "Cd", "S", "S", "S", "S", "S", "Cd", "Cd", "Cd", "Cd", "Cd", "S", "S", "S", "S", "S", "S", "Zr", "Zr", "Zr", "Zr", "Zr", "Zr", "Si", "Si", "Si", "Si", "Si", "Si", "Si", "Si", "Si", "Si", "Si", "Si", "Zr", "Zr", "Zr", "Zr", "Zr", "Zr", "Si", "Si", "Si", "Si", "Si", "Si", "Si", "Si", "Si", "Si", "Si", "Si", "Zr", "Zr", "Zr", "Zr", "Zr", "Zr"], "cartesian_positions_angstrom": [[4.973, 2.891, -14.592], [1.841, 1.083, -14.588], [-1.63, 7.102, -14.585], [3.232, 5.903, -14.585], [-4.761, 5.297, -14.584], [0.103, 4.093, -14.583], [-4.067, 7.708, -14.568], [2.538, 3.49, -14.568], [-0.937, 9.508, -14.563], [-0.591, 1.688, -14.562], [-2.331, 4.7, -14.558], [0.802, 6.496, -14.56], [0.991, 2.593, -12.428], [-5.619, 6.815, -12.429], [-2.517, 8.607, -12.436], [4.092, 4.383, -12.435], [-0.764, 5.599, -12.429], [-3.893, 3.792, -12.429], [0.274, 0.178, -11.388], [3.419, 1.997, -11.355], [-1.473, 3.204, -11.368], [-0.062, 7.986, -11.367], [-3.213, 6.232, -11.347], [1.687, 4.97, -11.348], [2.1, 3.641, -9.002], [-4.138, 7.22, -8.992], [0.017, 7.272, -8.853], [-2.032, 3.602, -8.848], [0.055, 0.033, -8.817], [-2.097, 8.449, -8.054], [4.181, 4.794, -8.055], [-6.192, 8.464, -8.051], [0.024, 4.86, -8.046], [-4.121, 4.811, -8.046], [-6.256, 8.427, -5.5], [-4.17, 4.816, -5.5], [-2.085, 8.427, -5.5], [4.17, 4.816, -5.5], [0.0, 4.816, -5.5], [-4.17, 7.223, -4.666], [-2.085, 3.612, -4.666], [0.0, 7.223, -4.666], [0.0, 0.0, -4.666], [2.085, 3.612, -4.666], [-4.17, 7.223, -2.112], [-2.085, 3.612, -2.112], [0.0, 7.223, -2.112], [0.0, 0.0, -2.112], [2.085, 3.612, -2.112], [-6.256, 8.427, -1.277], [-4.17, 4.816, -1.277], [-2.085, 8.427, -1.277], [4.17, 4.816, -1.277], [0.0, 4.816, -1.277], [-6.256, 8.427, 1.277], [-4.17, 4.816, 1.277], [-2.085, 8.427, 1.277], [4.17, 4.816, 1.277], [0.0, 4.816, 1.277], [-4.17, 7.223, 2.112], [-2.085, 3.612, 2.112], [0.0, 7.223, 2.112], [0.0, 0.0, 2.112], [2.085, 3.612, 2.112], [-4.17, 7.223, 4.666], [-2.085, 3.612, 4.666], [0.0, 7.223, 4.666], [0.0, 0.0, 4.666], [2.085, 3.612, 4.666], [-6.256, 8.427, 5.5], [-4.17, 4.816, 5.5], [-2.085, 8.427, 5.5], [4.17, 4.816, 5.5], [0.0, 4.816, 5.5], [-6.274, 8.401, 8.034], [-0.025, 4.737, 8.046], [-4.24, 4.81, 8.046], [4.215, 4.851, 8.053], [-2.021, 8.426, 8.054], [-4.135, 7.246, 8.808], [2.138, 3.609, 8.806], [-2.109, 10.808, 8.902], [-2.159, 3.626, 8.939], [-0.013, 7.128, 8.937], [1.411, 3.121, 11.193], [-4.904, 6.825, 11.194], [-1.223, 3.744, 11.348], [0.602, 7.834, 11.354], [-7.598, 7.609, 11.38], [0.527, 6.265, 13.5], [-2.594, 4.45, 13.503], [-1.261, 9.264, 13.546], [-0.89, 1.402, 13.546], [2.317, 3.277, 13.596], [-4.288, 7.496, 13.599], [-0.163, 3.838, 14.557], [-5.043, 5.065, 14.555], [-6.775, 8.061, 14.568], [2.968, 5.668, 14.582], [-1.89, 6.864, 14.581], [-3.627, 9.88, 14.609], [1.398, 4.76, 16.712], [-3.462, 5.957, 16.711], [-1.722, 2.95, 16.715], [-0.333, 7.77, 16.714], [-5.205, 8.967, 16.728], [-2.067, 10.78, 16.731], [2.094, 7.17, 16.731], [-1.027, 5.354, 16.733], [-5.894, 6.563, 16.733], [0.708, 2.35, 16.735], [3.831, 4.162, 16.755], [-2.766, 8.361, 16.756], [-2.594, 4.457, 18.901], [-4.331, 7.463, 18.91], [2.27, 3.254, 18.908], [0.534, 6.262, 18.901], [-1.201, 9.269, 18.908], [-0.856, 1.45, 18.912], [-1.897, 6.861, 19.838], [-3.636, 9.873, 19.836], [2.965, 5.663, 19.836], [-5.024, 5.055, 19.838], [-6.763, 8.068, 19.835], [-0.163, 3.858, 19.836], [-3.462, 5.959, 21.326], [-5.2, 8.97, 21.325], [1.402, 4.759, 21.324], [-0.334, 7.765, 21.325], [-2.072, 10.776, 21.324], [-1.727, 2.954, 21.324], [-2.767, 8.368, 22.256], [3.835, 4.156, 22.253], [2.098, 7.165, 22.259], [-5.896, 6.562, 22.258], [0.707, 2.349, 22.253], [-1.031, 5.359, 22.258]]}}, {"contact_face": "(010)", "contact_strains_percent": [-2.0, -5.2], "area_angstrom2": 75.3, "formula": "Cd35S42Si36Zr24", "electron_barrier_eV": -0.01, "hole_barrier_eV": 2.17, "interface_energy_J_per_m2": -1.27, "rough_electron_barrier_at_the_opposite_face_eV": -0.22, "k_mesh": [4, 4, 1], "largest_force_eV_per_angstrom": 0.069, "relaxation_settled": true, "thickest_mixed_layer_angstrom": 0.0, "contact_atoms": 60, "contact_atoms_over_3.6_angstrom_from_the_semiconductors": 45, "structure_from_the_learned_potential": {"lattice_angstrom": [[6.256, 3.612, 0.0], [-8.341, 7.223, 0.0], [-3.889, -1.142, 38.963]], "species": ["Si", "Si", "Si", "Si", "Si", "Si", "Si", "Si", "Si", "Si", "Si", "Si", "Zr", "Zr", "Zr", "Zr", "Zr", "Zr", "S", "S", "S", "S", "S", "S", "Cd", "Cd", "Cd", "Cd", "Cd", "S", "S", "S", "S", "S", "Cd", "Cd", "Cd", "Cd", "Cd", "S", "S", "S", "S", "S", "Cd", "Cd", "Cd", "Cd", "Cd", "S", "S", "S", "S", "S", "Cd", "Cd", "Cd", "Cd", "Cd", "S", "S", "S", "S", "S", "Cd", "Cd", "Cd", "Cd", "Cd", "S", "S", "S", "S", "S", "Cd", "Cd", "Cd", "Cd", "Cd", "S", "S", "S", "S", "S", "Cd", "Cd", "Cd", "Cd", "Cd", "S", "S", "S", "S", "S", "S", "Zr", "Zr", "Zr", "Zr", "Zr", "Zr", "Si", "Si", "Si", "Si", "Si", "Si", "Si", "Si", "Si", "Si", "Si", "Si", "Zr", "Zr", "Zr", "Zr", "Zr", "Zr", "Si", "Si", "Si", "Si", "Si", "Si", "Si", "Si", "Si", "Si", "Si", "Si", "Zr", "Zr", "Zr", "Zr", "Zr", "Zr"], "cartesian_positions_angstrom": [[3.049, 6.218, -14.589], [-0.08, 4.412, -14.587], [4.787, 3.208, -14.588], [1.658, 1.402, -14.587], [-1.817, 7.421, -14.579], [-4.946, 5.616, -14.58], [2.354, 3.812, -14.575], [-0.773, 2.006, -14.566], [0.617, 6.818, -14.564], [-4.252, 8.028, -14.562], [-2.513, 5.018, -14.559], [-1.12, 9.828, -14.559], [0.805, 2.915, -12.434], [3.91, 4.708, -12.429], [-0.933, 5.913, -12.421], [-5.808, 7.132, -12.421], [-4.077, 4.105, -12.421], [-2.689, 8.926, -12.419], [-1.652, 3.51, -11.405], [0.095, 0.486, -11.403], [1.508, 5.298, -11.377], [3.217, 2.335, -11.376], [-3.399, 6.541, -11.381], [-0.239, 8.294, -11.378], [2.117, 3.627, -8.967], [-0.007, 7.284, -8.873], [-4.121, 7.19, -8.86], [0.036, 0.056, -8.803], [-2.019, 3.622, -8.799], [4.169, 4.82, -8.085], [0.053, 4.867, -8.081], [-4.135, 4.784, -8.076], [-6.189, 8.443, -8.079], [-2.094, 8.478, -8.076], [-6.256, 8.427, -5.5], [-4.17, 4.816, -5.5], [-2.085, 8.427, -5.5], [4.17, 4.816, -5.5], [0.0, 4.816, -5.5], [-4.17, 7.223, -4.666], [-2.085, 3.612, -4.666], [0.0, 7.223, -4.666], [0.0, 0.0, -4.666], [2.085, 3.612, -4.666], [-4.17, 7.223, -2.112], [-2.085, 3.612, -2.112], [0.0, 7.223, -2.112], [0.0, 0.0, -2.112], [2.085, 3.612, -2.112], [-6.256, 8.427, -1.277], [-4.17, 4.816, -1.277], [-2.085, 8.427, -1.277], [4.17, 4.816, -1.277], [0.0, 4.816, -1.277], [-6.256, 8.427, 1.277], [-4.17, 4.816, 1.277], [-2.085, 8.427, 1.277], [4.17, 4.816, 1.277], [0.0, 4.816, 1.277], [-4.17, 7.223, 2.112], [-2.085, 3.612, 2.112], [0.0, 7.223, 2.112], [0.0, 0.0, 2.112], [2.085, 3.612, 2.112], [-4.17, 7.223, 4.666], [-2.085, 3.612, 4.666], [0.0, 7.223, 4.666], [0.0, 0.0, 4.666], [2.085, 3.612, 4.666], [-6.256, 8.427, 5.5], [-4.17, 4.816, 5.5], [-2.085, 8.427, 5.5], [4.17, 4.816, 5.5], [0.0, 4.816, 5.5], [-2.091, 8.41, 8.018], [4.153, 4.747, 8.028], [-0.059, 4.814, 8.029], [-4.103, 4.832, 8.045], [-6.195, 8.457, 8.045], [0.043, 7.253, 8.847], [-8.281, 7.228, 8.847], [2.02, 3.628, 8.951], [-2.095, 3.526, 8.953], [-4.168, 7.212, 8.957], [-2.805, 10.412, 11.185], [-0.689, 6.751, 11.183], [2.903, 3.761, 11.333], [-1.5, 4.184, 11.34], [-3.387, 7.636, 11.4], [-1.545, 2.673, 13.512], [1.586, 4.474, 13.514], [-5.061, 8.654, 13.555], [-3.333, 5.664, 13.554], [-0.108, 7.521, 13.575], [-1.839, 10.518, 13.575], [4.02, 3.86, 14.528], [-0.859, 5.088, 14.528], [-2.595, 8.082, 14.545], [0.897, 2.077, 14.574], [2.291, 6.888, 14.574], [-5.697, 6.293, 14.593], [-0.672, 1.167, 16.704], [0.721, 5.978, 16.703], [-2.405, 4.178, 16.708], [2.461, 2.972, 16.708], [-1.02, 8.99, 16.716], [-4.142, 7.186, 16.724], [-3.449, 9.595, 16.726], [3.158, 5.377, 16.723], [0.024, 3.581, 16.724], [-1.711, 6.584, 16.726], [-4.838, 4.776, 16.746], [-6.58, 7.792, 16.746], [-3.271, 5.68, 18.906], [-0.148, 7.484, 18.903], [-5.011, 8.694, 18.905], [-1.887, 10.497, 18.903], [1.591, 4.477, 18.898], [-1.537, 2.671, 18.898], [-5.707, 6.284, 19.776], [-2.579, 8.09, 19.783], [0.896, 2.071, 19.777], [4.023, 3.877, 19.781], [-0.84, 5.079, 19.781], [2.286, 6.884, 19.777], [-4.839, 4.778, 21.331], [-1.71, 6.584, 21.336], [-6.575, 7.786, 21.331], [-3.448, 9.593, 21.336], [0.028, 3.573, 21.333], [3.154, 5.38, 21.334], [-1.014, 8.991, 22.214], [-4.143, 7.185, 22.213], [-0.667, 1.165, 22.208], [2.46, 2.97, 22.211], [-2.406, 4.176, 22.208], [0.722, 5.982, 22.211]]}, "structure_relaxed_in_r2scan": {"lattice_angstrom": [[6.256, 3.612, 0.0], [-8.341, 7.223, 0.0], [-3.892, -1.137, 38.983]], "species": ["Si", "Si", "Si", "Si", "Si", "Si", "Si", "Si", "Si", "Si", "Si", "Si", "Zr", "Zr", "Zr", "Zr", "Zr", "Zr", "S", "S", "S", "S", "S", "S", "Cd", "Cd", "Cd", "Cd", "Cd", "S", "S", "S", "S", "S", "Cd", "Cd", "Cd", "Cd", "Cd", "S", "S", "S", "S", "S", "Cd", "Cd", "Cd", "Cd", "Cd", "S", "S", "S", "S", "S", "Cd", "Cd", "Cd", "Cd", "Cd", "S", "S", "S", "S", "S", "Cd", "Cd", "Cd", "Cd", "Cd", "S", "S", "S", "S", "S", "Cd", "Cd", "Cd", "Cd", "Cd", "S", "S", "S", "S", "S", "Cd", "Cd", "Cd", "Cd", "Cd", "S", "S", "S", "S", "S", "S", "Zr", "Zr", "Zr", "Zr", "Zr", "Zr", "Si", "Si", "Si", "Si", "Si", "Si", "Si", "Si", "Si", "Si", "Si", "Si", "Zr", "Zr", "Zr", "Zr", "Zr", "Zr", "Si", "Si", "Si", "Si", "Si", "Si", "Si", "Si", "Si", "Si", "Si", "Si", "Zr", "Zr", "Zr", "Zr", "Zr", "Zr"], "cartesian_positions_angstrom": [[3.049, 6.22, -14.587], [-0.082, 4.41, -14.583], [4.789, 3.206, -14.586], [1.657, 1.399, -14.583], [-1.817, 7.419, -14.578], [-4.946, 5.616, -14.579], [2.353, 3.809, -14.568], [-0.774, 2.002, -14.56], [0.618, 6.814, -14.561], [-4.253, 8.026, -14.559], [-2.515, 5.018, -14.555], [-1.118, 9.822, -14.556], [0.807, 2.917, -12.428], [3.903, 4.702, -12.438], [-0.936, 5.917, -12.429], [-5.807, 7.128, -12.428], [-4.082, 4.1, -12.432], [-2.695, 8.924, -12.433], [-1.65, 3.511, -11.382], [0.096, 0.488, -11.38], [1.502, 5.303, -11.351], [3.22, 2.326, -11.351], [-3.397, 6.539, -11.353], [-0.24, 8.298, -11.352], [2.107, 3.63, -9.07], [0.007, 7.26, -8.915], [-4.138, 7.216, -8.9], [0.035, 0.053, -8.82], [-2.024, 3.623, -8.817], [4.156, 4.813, -8.058], [0.05, 4.858, -8.045], [-4.14, 4.798, -8.048], [-6.2, 8.454, -8.045], [-2.086, 8.469, -8.047], [-6.256, 8.427, -5.5], [-4.17, 4.816, -5.5], [-2.085, 8.427, -5.5], [4.17, 4.816, -5.5], [0.0, 4.816, -5.5], [-4.17, 7.223, -4.666], [-2.085, 3.612, -4.666], [0.0, 7.223, -4.666], [0.0, 0.0, -4.666], [2.085, 3.612, -4.666], [-4.17, 7.223, -2.112], [-2.085, 3.612, -2.112], [0.0, 7.223, -2.112], [0.0, 0.0, -2.112], [2.085, 3.612, -2.112], [-6.256, 8.427, -1.277], [-4.17, 4.816, -1.277], [-2.085, 8.427, -1.277], [4.17, 4.816, -1.277], [0.0, 4.816, -1.277], [-6.256, 8.427, 1.277], [-4.17, 4.816, 1.277], [-2.085, 8.427, 1.277], [4.17, 4.816, 1.277], [0.0, 4.816, 1.277], [-4.17, 7.223, 2.112], [-2.085, 3.612, 2.112], [0.0, 7.223, 2.112], [0.0, 0.0, 2.112], [2.085, 3.612, 2.112], [-4.17, 7.223, 4.666], [-2.085, 3.612, 4.666], [0.0, 7.223, 4.666], [0.0, 0.0, 4.666], [2.085, 3.612, 4.666], [-6.256, 8.427, 5.5], [-4.17, 4.816, 5.5], [-2.085, 8.427, 5.5], [4.17, 4.816, 5.5], [0.0, 4.816, 5.5], [-2.096, 8.408, 8.033], [4.152, 4.742, 8.046], [-0.062, 4.816, 8.046], [-4.097, 4.822, 8.053], [-6.202, 8.47, 8.053], [0.045, 7.253, 8.807], [-8.279, 7.228, 8.806], [2.018, 3.632, 8.946], [-2.091, 3.523, 8.942], [-4.186, 7.202, 8.902], [-2.749, 10.351, 11.195], [-0.722, 6.837, 11.195], [2.956, 3.745, 11.355], [-1.491, 4.24, 11.357], [-3.414, 7.62, 11.376], [-1.548, 2.674, 13.507], [1.585, 4.472, 13.508], [-5.047, 8.647, 13.558], [-3.332, 5.677, 13.558], [-0.109, 7.514, 13.607], [-1.846, 10.52, 13.606], [4.016, 3.859, 14.569], [-0.861, 5.086, 14.569], [-2.593, 8.083, 14.579], [0.895, 2.078, 14.592], [2.292, 6.885, 14.592], [-5.702, 6.289, 14.615], [-0.675, 1.168, 16.724], [0.721, 5.979, 16.721], [-2.407, 4.181, 16.725], [2.459, 2.97, 16.724], [-1.023, 8.989, 16.738], [-4.142, 7.189, 16.741], [-3.452, 9.596, 16.741], [3.156, 5.375, 16.739], [0.02, 3.58, 16.738], [-1.711, 6.583, 16.74], [-4.838, 4.77, 16.762], [-6.584, 7.795, 16.761], [-3.276, 5.68, 18.925], [-0.15, 7.485, 18.925], [-5.014, 8.692, 18.926], [-1.888, 10.498, 18.923], [1.589, 4.477, 18.919], [-1.539, 2.671, 18.921], [-5.71, 6.283, 19.801], [-2.581, 8.089, 19.801], [0.894, 2.071, 19.8], [4.021, 3.876, 19.801], [-0.843, 5.079, 19.801], [2.283, 6.884, 19.8], [-4.841, 4.778, 21.347], [-1.712, 6.585, 21.35], [-6.577, 7.788, 21.347], [-3.451, 9.592, 21.349], [0.026, 3.576, 21.348], [3.152, 5.379, 21.348], [-1.017, 8.992, 22.221], [-4.146, 7.185, 22.221], [-0.67, 1.167, 22.216], [2.458, 2.972, 22.22], [-2.408, 4.175, 22.216], [0.721, 5.983, 22.22]]}}], "notes_on_the_results": {"notes": ["in cells 1, 2 and 3 the two interfaces together are rich in the semiconductor's anions, as the search could choose among a face's endings and add atoms; a real contact with fewer to draw on could have another barrier", "at electron barriers under 0.18 eV the Fermi level is inside r²SCAN's own conduction band, whose electrons may hold the barrier up", "a negative interface energy may mean that the two crystals gain by reacting, or may come from where a free chemical potential was put in its range. The barrier is that of the arrangements found, and another search could give a different one", "the search could add or remove atoms at the chemical potentials given, as if from a reservoir, and the interface energy includes what that gained; had the two crystals been their only source, with pure elements left over, the same cells would give 0.05 J/m², or less if those elements reacted in turn", "the calculated gap is 0.2 to 0.4 eV narrower than the measured one"]}, "run_times": ["structure search with the learned potential PET-MAD, 5 runs (137 to 197 atoms): 905 to 1,364 s each on 16 vCPUs (AMD EPYC).", "r²SCAN relaxation in our DFT code, 3 runs (137 to 188 atoms): 111 to 500 s each on 16 vCPUs (AMD EPYC, Intel Xeon).", "r²SCAN single point in our DFT code (188 atoms): 975 s on 16 vCPUs (AMD EPYC).", "r²SCAN single point in our DFT code, 2 runs (137 atoms): 255 to 291 s each on 16 vCPUs (AMD EPYC, Intel Xeon)."]}